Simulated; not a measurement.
{"formula": "Cs6Ag2O", "space_group": "P6_3mc", "property": "Bader charges", "method": {"name": "r²SCAN, with Bader's analysis of the density", "program": "our DFT code", "known_error": "In our tests on over 100 crystals, our DFT code's and VASP's mean charges of an element differed by 0.01 e in the median, and by about 0.3 e at most, in perchlorates, where our DFT code's match a calculation with all the electrons."}, "notes": ["A Bader charge is not an oxidation state: in a salt it's usually smaller, and in an alloy it also counts how the atoms share the space.", "Our own script averages the atoms' charges, and gives any maximum of the density on a bond between two like atoms of a non-metal or metalloid to those atoms.", "Electrons between the atoms, as in an electride, count as an atom's unless the density has a maximum there."], "structure": {"cell": {"a": 8.443, "c": 14.546}, "sites": [["Cs", "6c", 0.1693, 0.8307, 0], ["Cs", "6c", 0.4899, 0.5101, 0.2212], ["Ag", "2a", 0, 0, 0.2171], ["Ag", "2b", "1/3", "2/3", 0.4935], ["O", "2b", "1/3", "2/3", 0.1056]], "relaxed_in": "r²SCAN", "starting_structure": "a calculated one from the Alexandria database"}, "values": {"mean_charges_e": {"Cs": 0.61, "Ag": -1.08, "O": -1.45}, "mean_basin_volumes_Å3": {"Cs": 48.5, "Ag": 68.8, "O": 18.6}, "electrons_outside_the_atoms_per_formula_unit": 0.03}, "ground_state": {"method": "r²SCAN", "program": "our DFT code", "energy_above_hull_meV_per_atom": 79, "magnetic_order": "none"}, "notes_on_the_results": {"notes": ["The density has maxima away from the nuclei, whose 0.03 electrons per formula unit belong to no atom."]}, "run_times": {"this_property": ["Our DFT code, r²SCAN single point with Bader charges (18 atoms, 144 k-points): 46 s on 16 vCPUs (Intel Xeon)."]}}